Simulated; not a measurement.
{"material": "amorphous SiO₂/largely crystalline HfO₂ with an oxide layer of 50% Ho and 50% W", "family": "dipole layers between amorphous silica and largely crystalline hafnia", "design": {"dopant": "W", "codopant": "Ho", "share": 50}, "added_cations_1e14_per_cm2": {"Ho": 3.63, "W": 3.63}, "method": "Learned potentials made this structure. NEP89 quenched the two films, and PET-MAD relaxed them, and then, with every mass set to 25 u, melted the middle of the stack at 5000 K, held it at 3200 K for 4.5 ps, cooled it to 1400 K in 9 ps and then to 100 K, and relaxed it. r²SCAN in our DFT code at 500 eV (PAW, Γ point, dipole correction) then relaxed it for up to 12 steps, towards 0.12 eV/Å. Atoms tagged 0 stayed where the potentials put them, and those tagged 2 moved as one body. The undoped stacks' and crystalline oxides' values were calculated beforehand in our DFT code, with the same PAW files. A threshold shift is the vacuum step of a blank, which is the same stack with a layer of HfO₂, less this stack's. The learned potential is poor for open 4f shells, so it melted Y in place of Ho, and only the DFT relaxation tells the two apart. There Ho is trivalent, with its 4f electrons held in the core, so their levels are left out of the gap.", "check_against_measurements": "This method missed its check: for six elements, differences between mean shifts were 0.32 V off, where 0.25 was allowed and predicting no change gives 0.44. That supports a large change's direction, and not its size. The other quantities are unchecked. No measured shift was compared for Ho. No measured shift was compared for W.", "limits": "There is no silicon channel, gate metal or fixed charge, and the layer was put at the interface by hand. The potentials have no explicit long-range electrostatics. PET-MAD's energies favour large dipoles more than r²SCAN's do, so it probably exaggerates differences between layers. The slab's free faces can set its gap. The melt's height is fixed by an assumed volume for each oxide, which the added thickness mostly repeats.", "note": "This is one small glass. Its step scatters from glass to glass by 0.6 to 1.2 V, depending on the layer, so only the mean of many is a prediction. A state's shares are as our DFT code divides it among the atoms, and another division would give other shares.", "caution": "Some of these results are doubtful; see the notes after them.", "zero_of_the_shifts": "The blank only adds HfO₂ to HfO₂, which should shift nothing, yet its vacuum step lies 0.26 ± 0.05 V from that of the stack with no layer, for an unknown cause. So the zero of these shifts is unsure by about that much, and those from the blank were mostly more negative than the measured ones. This layer's mean shift is negative from the blank and positive from the stack with no layer, so the calculation doesn't show which way it moves a threshold.", "threshold_shift_of_all_cells_V": {"mean": -0.226, "standard_error": 0.082, "cells": 126, "mean_from_the_stack_with_no_layer": 0.037}, "r2SCAN": {"vacuum_step_hafnia_less_silica_eV": -2.254, "slab_gap_eV": 2.358, "highest_filled_state_shares": {"O": 0.95, "Si": 0.03, "Hf": 0.0, "W": 0.0, "Ho": 0.02}, "lowest_empty_state_shares": {"O": 0.38, "Si": 0.0, "Hf": 0.03, "W": 0.58, "Ho": 0.01}, "threshold_shift_V": 1.247, "largest_force_left_eV_per_angstrom": 2.214, "dopants": {"Ho": {"effective_coordination_number": 5.58, "oxygen_bond_angstrom": 2.25, "share_of_its_oxygens_on_Si": 0.32, "share_of_its_oxygens_on_Hf": 0.32}, "W": {"effective_coordination_number": 5.04, "oxygen_bond_angstrom": 1.875, "share_of_its_oxygens_on_Si": 0.11, "share_of_its_oxygens_on_Hf": 0.47}}, "Si_O_Si_bridges": 43, "oxygens_on_one_Si": 10, "O_O_bonds": 0}, "structure_from_the_learned_potentials": {"cell_angstrom": [10.5, 10.5, 30.0], "elements": "O Si O Si O O O O O O Si O Si O O O O Si O Si O O O Si O O Si O O O O Si Si Si O O Si O Si O O O O O O O Si Si Si O Si O Si Si O Si O O O O Si O Si Si O O O O O O Si O O Hf O O Hf Hf Hf Hf O Hf O O Hf O Hf Hf Hf Hf O Hf O O O Hf O O Hf Hf O O O O O O O O O O O Hf Hf O O O O O Hf O Hf Hf O Hf Hf O O O Hf O O O O O O O Hf O O O O O O O W O O W W O O O O Ho W O O Ho Ho O O O O O O O O Ho O O", "tags": "01110011101001001010010001100110000011100011000111010000011110111111101121121222211212222111122112211222212212121121222121121112222112111112121111111111111111111111111111", "positions_angstrom": [[3.092, 1.121, 7.722], [8.719, 7.413, 11.727], [5.354, 5.872, 9.86], [6.202, 0.102, 10.37], [2.183, 6.984, 5.93], [3.866, 6.94, 7.971], [1.589, 2.27, 9.692], [9.811, 7.673, 10.517], [2.945, 1.269, 11.693], [9.058, 6.115, 8.64], [3.204, 10.335, 10.919], [5.565, 9.463, 7.563], [1.804, 0.98, 8.687], [0.496, 5.463, 10.532], [3.583, 2.873, 5.908], [0.832, 9.074, 6.569], [8.989, 2.435, 10.718], [8.568, 6.41, 7.129], [2.082, 10.24, 9.714], [7.041, 9.083, 8.125], [3.903, 4.361, 8.204], [5.616, 7.32, 14.303], [1.005, 6.893, 8.242], [4.42, 4.039, 6.69], [9.868, 6.897, 6.24], [7.388, 6.687, 11.166], [7.74, 10.226, 12.922], [9.535, 0.22, 5.561], [8.294, 2.97, 8.19], [0.486, 1.926, 12.198], [4.625, 10.454, 10.158], [8.001, 0.454, 6.094], [0.483, 0.132, 6.296], [3.167, 1.306, 6.116], [6.786, 10.088, 5.356], [8.024, 4.979, 6.506], [1.897, 5.4, 11.396], [7.089, 4.104, 10.36], [9.123, 5.13, 13.898], [7.524, 7.674, 7.371], [7.779, 2.079, 5.915], [0.487, 0.898, 7.742], [6.959, 9.286, 9.718], [9.278, 6.363, 12.846], [7.997, 10.326, 7.623], [5.934, 3.531, 6.897], [3.774, 6.914, 6.326], [7.751, 2.776, 9.737], [1.78, 2.323, 11.313], [2.148, 6.158, 12.828], [7.532, 3.424, 6.839], [5.746, 5.052, 12.496], [3.947, 5.738, 9.078], [5.308, 9.598, 5.966], [4.627, 8.132, 5.615], [0.841, 7.464, 6.718], [4.285, 0.281, 5.549], [6.718, 1.511, 9.75], [6.49, 0.037, 11.946], [8.481, 8.878, 12.404], [9.419, 2.303, 12.271], [4.343, 5.45, 5.862], [10.395, 6.554, 9.464], [6.368, 5.407, 11.043], [9.227, 3.693, 13.113], [2.812, 1.239, 17.395], [2.142, 3.834, 11.832], [2.904, 5.91, 10.265], [8.622, 1.083, 12.964], [1.712, 0.873, 5.484], [1.34, 8.453, 19.96], [7.827, 5.214, 14.876], [3.746, 3.07, 22.638], [6.702, 8.352, 18.695], [8.639, 7.798, 18.611], [8.946, 8.316, 24.592], [4.106, 3.109, 17.086], [10.243, 3.065, 24.22], [2.332, 8.317, 23.12], [4.995, 3.065, 24.222], [6.467, 10.065, 22.83], [6.489, 1.282, 19.493], [10.415, 8.561, 20.669], [8.996, 6.564, 22.634], [8.993, 10.035, 20.569], [8.946, 1.318, 24.592], [10.243, 6.564, 24.22], [10.244, 10.064, 24.221], [7.58, 1.315, 23.117], [1.5, 4.986, 19.311], [0.24, 0.848, 17.442], [3.973, 3.057, 20.549], [10.454, 0.149, 14.774], [8.995, 10.064, 22.635], [3.697, 8.318, 24.596], [6.61, 4.563, 18.856], [5.064, 8.518, 20.19], [3.697, 4.822, 24.596], [2.331, 4.818, 23.121], [4.407, 6.543, 20.489], [3.335, 8.601, 17.419], [0.888, 4.815, 24.642], [3.697, 1.318, 24.595], [8.947, 4.817, 24.593], [1.218, 6.567, 22.831], [10.342, 5.227, 20.494], [8.997, 3.066, 22.634], [6.14, 8.314, 24.64], [2.539, 10.244, 15.509], [6.468, 3.065, 22.832], [7.786, 2.824, 19.067], [4.994, 10.064, 24.221], [1.356, 1.518, 19.054], [2.794, 3.304, 18.83], [6.139, 1.315, 24.643], [6.6, 7.215, 16.898], [1.218, 3.066, 22.833], [1.218, 10.067, 22.832], [7.581, 4.815, 23.117], [7.815, 1.295, 21.063], [2.33, 1.317, 23.121], [8.766, 6.515, 20.291], [5.678, 4.463, 17.059], [7.58, 8.316, 23.117], [3.802, 10.094, 20.46], [2.644, 4.789, 20.982], [5.2, 4.652, 20.537], [3.746, 10.066, 22.637], [4.994, 6.564, 24.22], [6.467, 6.565, 22.83], [3.747, 6.568, 22.636], [10.23, 1.143, 20.272], [7.8, 8.312, 21.004], [0.889, 8.316, 24.644], [5.0, 1.433, 16.263], [2.533, 1.428, 20.838], [9.249, 3.2, 20.431], [6.356, 6.518, 19.548], [0.32, 3.274, 19.101], [0.889, 1.315, 24.644], [2.617, 8.197, 20.984], [6.139, 4.814, 24.642], [1.908, 9.881, 19.383], [3.824, 3.931, 15.297], [4.175, 10.371, 16.722], [1.674, 5.256, 17.211], [7.019, 9.972, 14.356], [1.074, 0.888, 15.82], [6.547, 8.472, 15.426], [7.854, 4.745, 20.957], [3.162, 9.137, 11.969], [1.178, 7.16, 18.992], [3.002, 6.685, 15.482], [1.856, 4.726, 14.718], [2.28, 7.099, 17.143], [8.285, 8.069, 15.271], [5.254, 2.779, 18.85], [3.428, 8.066, 13.71], [9.015, 6.527, 16.665], [4.704, 0.097, 18.644], [0.745, 7.736, 16.582], [8.472, 5.293, 18.455], [7.608, 10.193, 19.062], [1.313, 2.576, 15.273], [3.43, 6.256, 18.793], [10.298, 5.346, 15.011], [6.081, 9.557, 16.99], [5.694, 5.105, 14.676], [4.627, 9.37, 15.18], [5.071, 1.229, 20.914]]}, "structure_after_r2SCAN": {"cell_angstrom": [10.5, 10.5, 30.0], "elements": "O Si O Si O O O O O O Si O Si O O O O Si O Si O O O Si O O Si O O O O Si Si Si O O Si O Si O O O O O O O Si Si Si O Si O Si Si O Si O O O O Si O Si Si O O O O O O Si O O Hf O O Hf Hf Hf Hf O Hf O O Hf O Hf Hf Hf Hf O Hf O O O Hf O O Hf Hf O O O O O O O O O O O Hf Hf O O O O O Hf O Hf Hf O Hf Hf O O O Hf O O O O O O O Hf O O O O O O O W O O W W O O O O Ho W O O Ho Ho O O O O O O O O Ho O O", "tags": "01110011101001001010010001100110000011100011000111010000011110111111101121121222211212222111122112211222212212121121222121121112222112111112121111111111111111111111111111", "positions_angstrom": [[3.092, 1.121, 7.722], [8.74, 7.354, 11.638], [5.401, 5.854, 9.763], [6.158, 0.07, 10.33], [2.183, 6.984, 5.93], [3.866, 6.94, 7.971], [1.662, 2.296, 9.658], [9.878, 7.639, 10.485], [2.98, 1.201, 11.673], [9.058, 6.115, 8.64], [3.152, 10.239, 10.908], [5.565, 9.463, 7.563], [1.804, 0.98, 8.687], [0.499, 5.362, 10.43], [3.583, 2.873, 5.908], [0.832, 9.074, 6.569], [8.909, 2.099, 10.548], [8.568, 6.41, 7.129], [2.035, 10.231, 9.701], [7.041, 9.083, 8.125], [3.903, 4.361, 8.204], [6.188, 7.128, 13.797], [1.005, 6.893, 8.242], [4.42, 4.039, 6.69], [9.868, 6.897, 6.24], [7.436, 6.584, 11.085], [7.796, 10.198, 12.808], [9.535, 0.22, 5.561], [8.294, 2.97, 8.19], [0.495, 1.766, 12.021], [4.59, 10.276, 10.192], [8.001, 0.454, 6.094], [0.483, 0.132, 6.296], [3.167, 1.306, 6.116], [6.786, 10.088, 5.356], [8.024, 4.979, 6.506], [1.852, 5.327, 11.338], [7.145, 4.02, 10.3], [9.187, 4.95, 13.599], [7.524, 7.674, 7.371], [7.779, 2.079, 5.915], [0.487, 0.898, 7.742], [6.965, 9.271, 9.715], [9.354, 6.311, 12.729], [7.997, 10.326, 7.623], [5.934, 3.531, 6.897], [3.774, 6.914, 6.326], [7.685, 2.659, 9.662], [1.825, 2.25, 11.265], [1.988, 6.08, 12.776], [7.532, 3.424, 6.839], [5.691, 4.878, 12.295], [3.947, 5.738, 9.078], [5.308, 9.598, 5.966], [4.627, 8.132, 5.615], [0.841, 7.464, 6.718], [4.285, 0.281, 5.549], [6.545, 1.484, 9.619], [6.545, 0.118, 11.885], [8.462, 8.829, 12.254], [9.436, 2.143, 12.059], [4.343, 5.45, 5.862], [10.409, 6.518, 9.426], [6.395, 5.326, 10.928], [9.258, 3.623, 12.682], [2.884, 0.767, 16.826], [2.104, 3.766, 11.868], [2.938, 5.855, 10.3], [8.708, 1.021, 12.945], [1.712, 0.873, 5.484], [1.506, 7.972, 19.294], [7.902, 4.976, 14.588], [3.897, 2.59, 22.045], [6.874, 7.895, 18.225], [8.839, 7.356, 18.116], [9.098, 7.836, 24.0], [4.269, 2.69, 16.524], [10.395, 2.585, 23.628], [2.483, 7.838, 22.527], [5.147, 2.586, 23.63], [6.618, 9.586, 22.238], [6.627, 0.822, 18.94], [10.593, 8.042, 20.048], [9.147, 6.085, 22.042], [9.179, 9.55, 19.973], [9.097, 0.838, 24.0], [10.394, 6.085, 23.628], [10.396, 9.585, 23.629], [7.732, 0.836, 22.524], [1.676, 4.546, 18.693], [0.311, 0.404, 16.918], [4.133, 2.598, 19.976], [10.656, -0.335, 14.219], [9.147, 9.585, 22.043], [3.849, 7.839, 24.003], [6.754, 4.099, 18.363], [5.229, 8.084, 19.661], [3.848, 4.342, 24.004], [2.482, 4.339, 22.528], [4.605, 6.096, 19.99], [3.675, 8.202, 17.022], [1.039, 4.336, 24.05], [3.848, 0.839, 24.002], [9.098, 4.337, 24.001], [1.37, 6.088, 22.239], [10.555, 4.854, 19.865], [9.148, 2.586, 22.042], [6.291, 7.835, 24.048], [2.65, 9.81, 15.002], [6.62, 2.585, 22.239], [7.943, 2.347, 18.486], [5.146, 9.585, 23.629], [1.515, 1.074, 18.491], [2.948, 2.849, 18.255], [6.29, 0.836, 24.051], [6.794, 6.811, 16.45], [1.369, 2.586, 22.241], [1.369, 9.588, 22.24], [7.733, 4.336, 22.524], [7.994, 0.837, 20.48], [2.482, 0.837, 22.528], [8.952, 6.051, 19.747], [5.788, 4.064, 16.587], [7.732, 7.836, 22.525], [3.947, 9.649, 19.886], [2.771, 4.309, 20.392], [5.355, 4.192, 20.048], [3.897, 9.587, 22.044], [5.146, 6.085, 23.628], [6.618, 6.085, 22.238], [3.898, 6.089, 22.044], [10.394, 0.681, 19.703], [7.952, 7.867, 20.432], [1.04, 7.836, 24.052], [5.142, 1.014, 15.729], [2.686, 0.972, 20.264], [9.388, 2.693, 19.835], [6.515, 6.053, 19.058], [0.479, 2.833, 18.538], [1.04, 0.835, 24.052], [2.753, 7.68, 20.354], [6.29, 4.335, 24.05], [2.042, 9.444, 18.811], [3.927, 3.521, 14.802], [4.341, 9.957, 16.221], [2.004, 4.808, 16.583], [7.182, 9.905, 14.273], [1.174, 0.47, 15.328], [6.857, 8.203, 15.009], [8.037, 4.247, 20.394], [2.954, 9.019, 11.914], [1.374, 6.784, 18.179], [3.873, 6.174, 15.121], [1.934, 4.291, 14.319], [2.835, 6.603, 16.565], [8.619, 7.896, 15.035], [5.42, 2.35, 18.324], [2.794, 8.07, 13.742], [9.019, 6.093, 16.235], [4.8, -0.209, 18.165], [1.614, 7.375, 15.488], [8.604, 4.831, 17.959], [7.777, 9.743, 18.514], [1.374, 2.17, 14.814], [3.647, 5.777, 18.285], [10.384, 4.978, 14.708], [6.157, 9.151, 16.614], [5.709, 4.994, 14.402], [4.774, 8.944, 14.724], [5.242, 0.786, 20.4]]}, "notes_on_the_results": {"known_limit": "Where our DFT code holds a lanthanide's 4f shell in the core, it uses pslibrary's PAW files with an added f projector. That projector was set by agreement with VASP, so a repeat in VASP isn't wholly independent. "}, "run_times": ["melt and quench of 2 cells with the learned potential PET-MAD, 64 runs (170 atoms): 2,266 to 6,085 s each on 4 vCPUs (AMD EPYC, Intel Xeon).", "r²SCAN relaxation in our DFT code, 127 runs (170 atoms): 151 to 2,371 s each on 16 vCPUs (AMD EPYC, Intel Xeon).", "HSE06 single point in our DFT code, 4 runs (170 atoms): 523 to 592 s each on 16 vCPUs (AMD EPYC)."]}